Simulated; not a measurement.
{"property": "capture of carriers at a defect's level", "host": "crystalline InGaZnO₄, with Ga and Zn ordered in rows", "formula": "InGaZnO4", "space_group": "P2/m", "defect": "a vacancy of O", "symbol": "v_O", "level": "(+2/+1)", "lies_on": "site 4 of O's 4 kinds (3 In and 1 Zn at a mean 2.12 Å in the crystal)", "method": "Every value is calculated by DFT, and not measured, in our plane-wave PAW DFT code. Each is under its method's name: the screened hybrid HSE06; DD-r²SCAN, which is r²SCAN with a share of 1/ε∞ = 0.247 of unscreened exact exchange; the middle-range hybrid HISS; or plain r²SCAN, whose gap is too narrow. The cell has 168 sites, on r²SCAN's lattice, with one mean-value k-point and smooth cutoffs centred on 510 eV (HSE06 and HISS) and 540 eV (DD-r²SCAN and r²SCAN). Each charge's start came from a search of many sites, shapes and spins in r²SCAN and HSE06, on an earlier build. HSE06 relaxed those starts. To find two states that a downhill path joins, one charge's structure is then given the other charge and relaxed. Each method relaxed both states at those spins, and followed each along the line through the minima, with closed shells kept unpolarised. Lower electronic states were searched for at both minima's structures, and not at the other points. The points take a looser SCF tolerance than the default, which moved a test's energy by under 0.2 meV. Where the carrier leaves its orbital on the defect, the difference of the two curves is extended as a straight line. Levels have Kumagai and Oba's correction (Phys. Rev. B 89, 195205), and count from that method's own band edges. The ions beyond the cell are added, as a second vibration that a point charge displaces, to the relaxation energies, Huang–Rhys factors, light, barriers and cross-sections. Cross-sections follow Alkauskas, Yan and Van de Walle (Phys. Rev. B 90, 075202), on each method's anharmonic curves. All take HSE06's electron–phonon coupling with the bands within 26 meV of the edge, uncorrected for the cell's charge, and a point charge's Sommerfeld factor at HSE06's harmonic mean mass. That analysis is by our own code. There is no spin–orbit coupling, dispersion term, vibrational entropy or narrowing of the gap by vibrations.", "lab_check": {"result": "This kind missed most of the marks that were set before it was compared with measurements. Only its levels passed. The figures are HSE06's, mostly for Si, Ge and GaN, and no gate oxide or silicon nitride was checked.", "levels": "Passed in HSE06 and DD-r²SCAN, and missed in the other two. 55 of 57 were found, and missed by 0.13 eV on average (10% of the gap), and by up to 0.67. DD-r²SCAN's missed by 0.13, HISS's by 0.18 and r²SCAN's by 0.28. Differences within a host missed by 0.14 eV, which is 90% of their mean size, though those over 0.2 eV had the right sign in 93% of pairs. The only three in oxides (Ga₂O₃ and ZnO) were all about 0.4 eV too shallow (34 to 71% of their depth). HSE06's gaps of GaN and AlN are 8% too narrow, and the other hybrids' 5 to 16% too wide. Oxides' gaps may be further off.", "relaxation_energies": "Missed. 20 were too large by 0.17 eV on average (53% of the measured mean), as an offset and not a factor, and the other hybrids' were larger still. In GaN about 0.07 eV of that comes from how the measured ones are defined. Changes within a host were good to 28%, and those over 0.1 eV had the right sign in 96% of pairs. Ten phonon energies were 37% too low, largely as they leave out the ions beyond the cell.", "light": "Missed. All 16 energies were too low, by 0.45 eV on average (17%; DD-r²SCAN's missed by 12% and HISS's by 11%) and by up to 1.3 in ZnO, though changes over 0.2 eV within a host all had the right sign. Ten widths in GaN were within 11% on average, but their order was unreliable.", "cross_sections": "Missed badly. 30 of 44 got a value. The 16 that release under three times their relaxation energy were off by a median factor of 10, and by up to 10⁵. The other 14 were off by a median factor of about 6,000, and by up to 10¹⁰ or more, nearly all too low, as were all 7 at attractive centres.", "barriers": "Missed. The cross-sections' own had a value for only 11, which missed by 0.02 eV on average, or as much as their size. Of the 16 classical barriers on the curves, 8 were under 0.1 eV, and the rest were 0.12 to 2.3 eV. So a high barrier or a small cross-section here doesn't show that the real capture is slow."}, "known_error": "A random sample, of 69 levels of 25 defects, was repeated in HSE06 in a cell about twice as large, at one k-point. In gaps over 2 eV the levels moved by 0.3% of the gap on average, the relaxation energies by 1.5% of their mean and the barriers by 5% of theirs. In narrower gaps those were 1.3%, 7% and 27%, the last mostly in a few cases. Cross-sections typically moved under twofold, but at worst by over 10⁵ (in Ge). By the later, fuller set of those repeats, about one in nine distances between the minima, and one in seven Huang–Rhys factors, moved by 10% or more. Searching 26 crossings in all coordinates changed their barriers by about 20% of their mean, and lowered 5 by over 0.1 eV. In a small cell, VASP's HSE06 repeated 172 sums of the two relaxation energies to 0.3% of their mean in the wider gaps, and to 0.5% in the narrower. In one more it ended in another electronic state, and was 55% higher. A barrier that rests on an extended curve is rough. Searching 61 defects again, with three times the random moves, found a lower state at 7 of their 183 stable charges (4%).", "definitions": "Q is the mass-weighted distance along the straight line from the higher charge's minimum (x = 0) to the lower's (x = 1). A charge's relaxation energy is its energy at the other's structure above its own minimum. Its phonon energy is from the cell's curvature along Q about that minimum, and its Huang–Rhys factor counts the phonons in its relaxation. A barrier on the curves is the least classical energy at which the two states meet, with the carrier at its band's edge. Tunnelling or a crossing off the line can make a real activation energy far lower, and a repulsive centre's field adds to it. Marcus's is (released − λ)²/4λ, for the mean relaxation energy λ, where the two are within twofold. A capture is inverted if it releases more than the final charge's relaxation energy. Light's energies are vertical ones, between the level and that band's edge. They're given where they lie in the gap and both charges keep the carrier on the defect, and don't show that it glows. A width is at half height, for a Gaussian. It takes one vibration along the line for all those in the cell, and so is narrower than they would give wherever soft and stiff ones both take part. A cross-section is for direct capture by many phonons alone, into one final structure, and is the coefficient over √(3kT/m), with the density-of-states mass. It leaves out capture through excited or hydrogen-like states, other vibrations, Auger capture and light, so a real one can be far larger. The carrier is taken to be in its band, though many oxides trap holes by themselves. A host's atom between the sites, with an empty site beside it, has sometimes just swung aside by about 1 Å, with its bonds whole. A small v is a vacancy.", "notes_with_values_in_HSE06_unless_they_name_another_method": ["Some of these results are doubtful; see the notes after them."], "band_gap_eV": {"HSE06": 3.02, "DD-r²SCAN": 4.08, "HISS": 4.04, "r²SCAN": 1.79}, "level_above_valence_band_eV": {"HSE06": 2.6, "DD-r²SCAN": 3.19, "HISS": 3.32, "r²SCAN": 1.6}, "distance_between_the_minima_u½Å": {"HSE06": 5.74, "DD-r²SCAN": 4.34, "HISS": 4.13, "r²SCAN": 6.6}, "longest_move_of_an_atom_Å": {"HSE06": 0.48, "DD-r²SCAN": 0.29, "HISS": 0.22, "r²SCAN": 0.54}, "part_of_each_relaxation_energy_from_ions_beyond_the_cell_eV": 0.26, "states": [{"charge": 2, "net_spin_μB": 0, "structure_in_HSE06": "A 4-fold site of O is empty.", "relaxation_energy_eV": {"HSE06": 1.0, "DD-r²SCAN": 1.06, "HISS": 1.13, "r²SCAN": 0.92}, "phonon_energy_meV": {"HSE06": 16, "DD-r²SCAN": 19, "HISS": 21, "r²SCAN": 15}, "Huang_Rhys_factor": {"HSE06": 51.0, "DD-r²SCAN": 46.0, "HISS": 46.0, "r²SCAN": 48.0}}, {"charge": 1, "net_spin_μB": 1, "structure_in_HSE06": "A 4-fold site of O is empty.", "relaxation_is_a_rough_one_from_an_extended_curve_in": "HSE06, DD-r²SCAN, HISS and r²SCAN", "relaxation_energy_eV": {"HSE06": 0.88, "DD-r²SCAN": 0.9, "HISS": 0.95, "r²SCAN": 0.72}, "phonon_energy_meV": {"HSE06": 15, "DD-r²SCAN": 19, "HISS": 20, "r²SCAN": 13}, "Huang_Rhys_factor": {"HSE06": 44.0, "DD-r²SCAN": 37.0, "HISS": 37.0, "r²SCAN": 38.0}}], "electron_capture": {"reaction": "v_O(+2) + e⁻ → v_O(+1)", "centre": "attractive", "energy_released_eV": {"HSE06": 0.42, "DD-r²SCAN": 0.89, "HISS": 0.72, "r²SCAN": 0.19}, "barrier_rests_on_an_extended_curve_in": "HSE06, DD-r²SCAN, HISS and r²SCAN", "barrier_on_the_curves_eV": {"HSE06": 0.07, "DD-r²SCAN": 0.0, "HISS": 0.02}, "Marcus's_barrier_eV": {"HSE06": 0.07, "DD-r²SCAN": 0.0, "HISS": 0.02, "r²SCAN": 0.12}, "absorbed_light_that_frees_the_carrier_eV": {"HSE06": 1.41, "DD-r²SCAN": 1.95, "HISS": 1.85, "r²SCAN": 1.11}, "doubts_on_the_cross_section": "A value over 1.7e-13 cm² passes what s-wave scattering allows at 300 K, so it only shows that the capture is very fast.", "direct_multiphonon_cross_section_at_300_K_cm²": {"HSE06": 6.5e-13, "DD-r²SCAN": 6e-12, "r²SCAN": 1.2e-13}, "its_range_among_the_hybrids_in_decades": 1.0, "in_HSE06": {"coupling_eV_per_u½Å": 0.13, "coupling_taken_at": "v_O(+1)", "Sommerfeld_factor_at_300_K": 14.0, "coefficient_at_300_K_cm³_per_s": 1.5e-05, "cross_section_cm²": {"150 K": 3.9e-13, "450 K": 7.2e-13}, "its_activation_energy_near_300_K_eV": 0.01}}, "hole_capture": {"reaction": "v_O(+1) + h⁺ → v_O(+2)", "centre": "repulsive", "energy_released_eV": {"HSE06": 2.6, "DD-r²SCAN": 3.19, "HISS": 3.32, "r²SCAN": 1.6}, "Marcus's_barrier_eV": {"HSE06": 0.74, "DD-r²SCAN": 1.24, "HISS": 1.26, "r²SCAN": 0.18}, "emitted_light_eV": {"HSE06": 1.61, "DD-r²SCAN": 2.13, "HISS": 2.19, "r²SCAN": 0.68}, "its_width_at_0_K_eV": {"HSE06": 0.39, "DD-r²SCAN": 0.43, "HISS": 0.45, "r²SCAN": 0.36}, "direct_multiphonon_cross_section_at_300_K_cm²": {"HSE06": "under 1e-24", "DD-r²SCAN": "under 1e-24", "r²SCAN": 2.7e-22}, "in_HSE06": {"coupling_eV_per_u½Å": 0.0036, "coupling_taken_at": "v_O(+1)", "Sommerfeld_factor_at_300_K": 0.00055}}, "agreement_between_methods": {"the_level_lies": {"in the gap's upper half": "HSE06, DD-r²SCAN, HISS and r²SCAN"}, "the_lower_barrier_on_the_curves_is": {"the electron's": "HSE06, DD-r²SCAN, HISS and r²SCAN"}, "the_electron's_capture_is": {"not inverted": "HSE06, DD-r²SCAN, HISS and r²SCAN"}, "the_hole's_capture_is": {"inverted": "HSE06, DD-r²SCAN, HISS and r²SCAN"}, "range_of_λ_among_the_hybrids_as_percent_of_its_mean": 10}, "atoms_in_HSE06": {"orbital_that_takes_the_carrier": "By Löwdin's projections at x = 0.5 and one k-point, which can make like atoms differ, it has 12% on In3 (mostly p), 12% on In1 (mostly p), 11% on In2 (mostly p) and 5% on O1 (mostly p), and 10% on the half of the atoms that is furthest from the defect.", "bonds_and_near_distances_that_change_most_Å_from_+2_to_+1": ["In3–Zn1 4.023 → 3.778", "In2–In3 3.630 → 3.425", "In1–In3 3.614 → 3.413", "Zn2–O7 2.451 → 2.344", "Zn1–O6 2.049 → 2.150", "Zn3–O10 2.249 → 2.319", "Ga3–O9 1.836 → 1.901", "O4–Ga1 2.048 → 1.987", "Ga2–O8 1.840 → 1.901"], "shortest_distances_between_a_vacancy's_neighbours_Å": ["In–In 3.61 → 3.41 (3.32 in the perfect crystal)", "In–In 3.62 → 3.43 (3.30 in the perfect crystal)", "In–In 3.63 → 3.43 (3.32 in the perfect crystal)", "In–Zn 3.77 → 3.74 (3.54 in the perfect crystal)", "In–Zn 3.82 → 3.76 (3.54 in the perfect crystal)", "In–Zn 4.02 → 3.78 (3.57 in the perfect crystal)"], "columns": "atom | place at x = 0, in Å from the defect's middle | move to x = 1, in Å | moments at x = 0 and 1, in μB | Bader charges likewise", "nearest_atoms": ["Zn1 | -0.03 -0.02 -2.25 | 0.01 0.01 0.08 | 0.00 0.08 | 1.31 1.25", "In1 | -1.83 1.02 0.89 | 0.10 -0.05 0.12 | 0.00 0.14 | 1.94 1.77", "In2 | -0.03 -2.12 0.94 | 0.01 0.12 0.09 | 0.00 0.13 | 1.94 1.78", "In3 | 1.77 1.03 1.19 | -0.08 -0.05 -0.14 | 0.00 0.15 | 1.93 1.75", "O1 | -1.55 -0.90 1.77 | -0.09 -0.06 0.16 | 0.00 0.06 | -1.28 -1.29", "O2 | -1.66 0.85 -1.78 | -0.05 0.04 -0.48 | 0.00 0.02 | -1.33 -1.34", "O3 | -0.09 -1.88 -1.81 | 0.01 -0.05 -0.43 | 0.00 0.02 | -1.33 -1.34", "O4 | -0.05 1.80 1.97 | 0.04 0.07 0.11 | 0.00 0.05 | -1.30 -1.31", "O5 | 1.53 -0.94 1.98 | 0.08 0.00 0.10 | 0.00 0.05 | -1.31 -1.31", "Zn2 | -1.65 -0.96 3.85 | -0.02 -0.01 0.11 | 0.00 0.01 | 1.36 1.36", "O6 | -0.14 -0.08 -4.30 | 0.03 0.02 -0.02 | 0.00 0.00 | -1.33 -1.34", "Ga1 | -0.02 1.87 4.02 | 0.01 0.01 0.05 | 0.00 0.01 | 1.99 1.99", "Ga2 | -0.06 -1.94 -4.76 | -0.01 -0.01 0.14 | 0.00 0.00 | 1.96 1.98", "Ga3 | -1.70 0.91 -4.77 | -0.02 0.00 0.15 | 0.00 0.00 | 1.96 1.98", "Zn3 | 3.33 1.93 4.08 | -0.01 -0.01 -0.05 | 0.00 0.00 | 1.37 1.36", "O7 | -1.58 -0.93 6.30 | -0.01 0.00 0.00 | 0.00 0.00 | -1.34 -1.34", "O8 | -0.05 -1.91 -6.60 | 0.00 -0.02 0.08 | 0.00 0.00 | -1.34 -1.34", "O9 | -1.67 0.89 -6.61 | -0.02 0.01 0.08 | 0.00 0.00 | -1.34 -1.34", "O10 | 3.37 1.95 6.33 | 0.02 0.01 0.02 | 0.00 0.00 | -1.33 -1.34"]}, "curves_in_HSE06": {"columns": "x | Q in u½Å | the cell's energy in eV above its own minimum, of v_O(+2) | of v_O(+1). Brackets mark a point that the curve leaves out, as one charge's electrons are changing their state there or before it, and a dash one that wasn't obtained.", "points": ["-0.97 | -5.59 | 1.456 | (2.105)", "-0.70 | -4.02 | 0.651 | (1.306)", "-0.41 | -2.37 | 0.195 | (0.828)", "0.00 | 0.00 | 0.000 | (0.480)", "0.25 | 1.44 | 0.054 | (0.318)", "0.50 | 2.87 | 0.199 | 0.166", "0.75 | 4.31 | 0.424 | 0.049", "1.00 | 5.74 | 0.736 | 0.000", "1.44 | 8.28 | 1.627 | 0.255", "1.65 | 9.45 | 2.310 | 0.658", "1.87 | 10.71 | 3.419 | 1.484", "2.05 | 11.77 | 4.855 | 2.702"]}, "host_crystal": {"primitive_cell_Å": ["6.6346 0.0248 0.0275", "-1.6479 2.8543 0.0000", "1.6985 0.9806 8.6074"], "supercell_matrix": [[-2, -3, 1], [0, 3, -1], [-1, -3, -1]], "nearest_image_Å": 13.2, "means_over_directions_in_r²SCAN": {"optical_permittivity": 4.05, "static_permittivity": 11.9, "mean_longitudinal_optical_phonon_meV": 70}, "masses_of_one_band_and_valley_in_HSE06": {"electron": {"density_of_states": 0.25, "harmonic_mean": 0.25}, "hole": {"density_of_states": 2.1, "harmonic_mean": 1.7}}}, "notes_on_the_results": {"notes_with_values_in_HSE06_unless_they_name_another_method": ["This v_O(+2) lies 0.13 eV above the lowest that was found at that charge, which lies on site 2 of O's 4 kinds (1 Ga and 3 In at a mean 2.15 Å in the crystal). The level between the two charges' lowest states, which needs a change of site, is at 2.73 eV from the valence band's edge.", "v_O(+1) is never the lowest charge (a negative U), by at least 0.18 eV: +2 and 0 are equal at 2.55 eV from the valence band's edge, though their lowest states and its own aren't all on one kind of site.", "In HISS an atom ended over 0.25 Å from its start, so the values are for another structure than HSE06's."]}, "run_times": ["HSE06 relaxation and search for lower electronic states in our DFT code, 2 runs (167 atoms): 28 to 30 s each on one H200.", "HSE06 relaxation and search for lower electronic states in our DFT code, 2 runs (167 atoms): 25 to 34 s each on one H100.", "HSE06 in our DFT code: both charges' relaxations, the points of both curves, and the searches for lower electronic states (167 atoms): 190 s on one H200.", "HSE06 relaxation of the perfect supercell, and band edges in the primitive cell, in our DFT code (168 atoms): 20 s on one H200.", "HSE06 electron–phonon couplings with the band edges in our DFT code (167 atoms): 144 s on one H200.", "DD-r²SCAN in our DFT code: both charges' relaxations, the points of both curves, and the searches for lower electronic states (167 atoms): 216 s on one H200.", "DD-r²SCAN relaxation of the perfect supercell, and band edges in the primitive cell, in our DFT code (168 atoms): 27 s on one H200.", "HISS in our DFT code: both charges' relaxations, the points of both curves, and the searches for lower electronic states (167 atoms): 280 s on one H200.", "HISS relaxation of the perfect supercell, and band edges in the primitive cell, in our DFT code (168 atoms): 41 s on one H200.", "r²SCAN in our DFT code: both charges' relaxations, the points of both curves, and the searches for lower electronic states (167 atoms): 511 s on 32 vCPUs (AMD EPYC).", "r²SCAN relaxation of the perfect supercell, and band edges in the primitive cell, in our DFT code (168 atoms): 18 s on 32 vCPUs (AMD EPYC)."]}